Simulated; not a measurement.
{"formula": "TiRh8Sn2", "space_group": "Immm", "property": "Mössbauer parameters", "of": {"nucleus": "119Sn"}, "method": {"name": "r²SCAN", "program": "dft", "known_error": "In our tests its isomer shifts missed 27 measured ones by 0.12 mm/s on average, and its splittings were typically a quarter off, and too large for tin(II)."}, "notes": ["The parameters are for atoms at rest. Velocities are for the γ ray of 23.87 keV. The splitting has the sign of eQVzz, for the excited level's tabulated quadrupole moment Q of −132 mb (Stone, IAEA, INDC(NDS)-0833, 2021).", "The isomer shift is against CaSnO₃ or SnO₂, from the density at the nucleus by a straight line that is fitted to the measured shifts of 27 sites. How well it ranks similar crystals hasn't been tested.", "Spin–orbit coupling is left out, which can move the gradients at and beside Sn. In our tests it moved some heavy elements' by next to nothing, and Bi's in Bi₂Se₃ by over half."], "values": {"sites": {"Sn": {"isomer_shift_mm_per_s": 1.59, "quadrupole_splitting_mm_per_s": 0.9, "Vzz_1e21_V_per_m2": -10.8, "asymmetry": 0.09, "Vzz_axis": "along b"}}}, "structure": {"cell": {"a": 3.849, "b": 7.637, "c": 11.718}, "sites": [["Ti", "2a", 0, 0, 0], ["Rh", "4h", 0, 0.2674, 0.5], ["Rh", "4j", 0.5, 0, 0.1659], ["Rh", "8l", 0, 0.2418, 0.1689], ["Sn", "4i", 0, 0, 0.3486]], "relaxed_in": "r²SCAN", "starting_structure": "a calculated one from the Alexandria database"}, "ground_state": {"method": "r²SCAN", "program": "dft", "energy_above_hull_meV_per_atom": 79, "magnetic_order": "none"}, "notes_on_the_results": {"notes": ["By Löwdin's projections, Sn's valence shell holds 1.38 s and 2.66 p electrons, of which the p orbital along the axis of Vzz holds 0.97 electrons, and the two across it 0.85 each on average. These counts move charge from anions to cations, so they compare only between sites with like neighbours, and to about 0.03 electron. In our tests an imbalance of under 0.2 electron followed the gradient poorly. In a few test crystals an s electron was worth about +3.6 mm/s of shift, and a p electron −0.4."]}, "run_times": {"this_property": ["r²SCAN single point with electric field gradients (11 atoms, 1,080 k-points): 26 s on 16 vCPUs (Intel Xeon).", "r²SCAN single point with electric field gradients (11 atoms, 540 k-points): 59 s on 4 vCPUs (Intel Xeon).", "r²SCAN single point (11 atoms, 540 k-points): 94 s on 4 vCPUs (Intel Xeon).", "Together these used 17 vCPU-minutes."]}}